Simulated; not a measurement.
{"formula": "Mg2SiO4", "space_group": "Pnma", "property": "the gap's shift by zero-point motion and by warming, and its slope", "method": {"name": "the gap with temperature, starting from the crystal as relaxed in r²SCAN", "program": "VASP 6.6.1; our DFT code; the learned potential PET-OMAD; the learned potential PET-MAD", "settings": {"functional": "r2SCAN"}, "run_in": "r²SCAN", "by_quantity": ["band gap: r²SCAN's gap plus its shift to 300 K, by r²SCAN's harmonic phonons, and in part a learned potential's expansion of a structure that it relaxed and DFT didn't", "slope of the gap with temperature, zero-point shift of the gap: r²SCAN's harmonic phonons, and in part a learned potential's expansion of a structure that it relaxed and DFT didn't"], "in_general": "Second-order perturbation theory (Allen, Heine and Cardona, non-adiabatic) shifts the ground state's band edges by PBEsol's or r²SCAN's harmonic phonons, corrected for long polar waves. Thermal expansion comes from a learned potential, which relaxes the crystal itself, and its effect from the ground state's method. Anharmonicity, spin–orbit coupling and excitons are omitted. PBE's zero-point shifts mostly lie within 25% of measured ones (Miglio and others, 2020), and slopes are usually too gentle. A run that names no functional takes r²SCAN where the tool allows that for the crystal, and otherwise PBEsol. In our tests on 15 crystals, r²SCAN's zero-point shifts were 40% over measured ones at the median. PBEsol's shifts are ABINIT's or Quantum ESPRESSO 7.5's, with our own pseudopotentials. r²SCAN's are VASP's, from displaced supercells. Our scripts join the sums and work out α, the expansion, supercells' force constants and, outside ABINIT, the longest waves."}, "caution": "Some of these results are doubtful; see the notes after them.", "structure": {"cell": {"a": 10.183, "b": 5.974, "c": 4.752}, "sites": [["Mg", "4a", 0, 0, 0], ["Mg", "4c", 0.2233, 0.25, 0.4911], ["Si", "4c", 0.4062, 0.25, 0.9259], ["O", "4c", 0.0535, 0.25, 0.722], ["O", "4c", 0.4084, 0.25, 0.266], ["O", "8d", 0.163, 0.5326, 0.2765]], "relaxed_in": "r²SCAN", "starting_structure": "a measured one from the Crystallography Open Database"}, "values": {"zero-point_shift_of_the_gap_with_r²SCAN's_phonons_in_meV": -720, "shift_of_the_gap_at_300_K_from_the_static_crystal's_with_r²SCAN's_phonons_in_meV": -847, "change_of_the_gap_with_temperature_near_300_K_with_r²SCAN's_phonons_in_meV/K": -0.901, "change_of_the_gap_with_temperature_near_300_K_at_a_fixed_lattice_with_r²SCAN's_phonons_in_meV/K": -0.656, "zero-point_shift_of_the_gap_at_a_fixed_lattice_with_r²SCAN's_phonons_in_meV": -634, "shift_of_the_gap_at_300_K_at_a_fixed_lattice_with_r²SCAN's_phonons_in_meV": -722, "band_gap_at_300_K_with_r²SCAN's_phonons_in_eV": 4.81, "Fröhlich_coupling_α_of_the_more_strongly_coupled_carrier_with_r²SCAN's_phonons": 4.4}, "notes_on_the_results": {"notes": ["The gap with temperature, by the non-adiabatic theory of Allen, Heine and Cardona in VASP, with r²SCAN's electrons and harmonic phonons in the ground state's own cell. Between the ground state's band edges this calculation has a gap of 5.64 eV.", "At a fixed lattice, zero-point motion moves the valence edge (at Γ) by +392 meV and the conduction edge (at Γ) by −242, and so the gap by −634. At 300 K these are +439, −283 and −722 meV.", "For comparison, the long-range field of polar phonons alone would bind a hole by 379 meV (α = 4.4, with ⟨√m⟩² = 2.5 electron masses), and an electron by 158 meV (α = 1.9, with ⟨√m⟩² = 0.43 electron masses). That is Fröhlich's αħω, with ε∞ = 2.7, ε₀ = 6.8 and a mean polar phonon of 85 meV. The Born charges and ε∞ are by perturbation theory in our DFT code, with r²SCAN.", "The phonons' mean energy is 58 meV. The atoms' root mean square displacements along one axis at 0 and 300 K are, in pm: O 5.2 and 7.0; Mg 5.0 and 7.1; Si 4.0 and 5.8.", "The thermal expansion is by the quasi-harmonic approximation to first order, in the learned potential PET-OMAD, on a structure that the potential relaxed and DFT didn't. Put on the ground state's own cell, it changes the volume by +1.20% at 0 K and +1.74% at 300 K, by which temperature it has changed a by +0.53%, b by +0.63% and c by +0.57%. In r²SCAN that moves the gap by −86 and −125 meV, with a slope of −0.244 meV/K near 300 K. A second learned potential, PET-MAD, gives its own expansion, likewise of a structure that it relaxed, by which the gap in r²SCAN moves by −77 and −106 meV, with a slope of −0.192 meV/K. Such potentials' expansions are typically 10 to 20% off measurement, and they often err on which axis expands more.", "In all, the gap lies −720 meV from the static crystal's at 0 K, and −847 meV at 300 K. Near 300 K it changes by −0.901 meV/K: −0.656 by vibrations and −0.244 by expansion. With r²SCAN's static gap of 5.66 eV, that leaves 4.81 eV at 300 K.", "The phonons were calculated in one supercell, of 112 atoms and with one wave vector for its electrons, and interpolated to a mesh of 8×12×16, with a correction for longer polar waves. Halving that mesh moves the shifts at 0 and 300 K by 18 and 18 meV, and the slope by 0.00 meV/K. The sum's broadening, of 20 meV, makes the polar phonons' part of the slope a tenth or two too steep."], "on_the_method": {"caveats": ["A second learned potential, PET-MAD, gives its own expansion, likewise of a structure that it relaxed, by which the gap in r²SCAN moves by −77 and −106 meV, with a slope of −0.192 meV/K. Such potentials' expansions are typically 10 to 20% off measurement, and they often err on which axis expands more."]}}, "run_times": {"this_calculation": ["Our DFT code, r²SCAN single point (28 atoms, 36 k-points): 12 s on 4 vCPUs (Intel Xeon).", "Our DFT code, r²SCAN single point, 7 runs (28 atoms, 140 k-points): 5 to 19 s each on 16 vCPUs, summing to 89 s.", "Our DFT code, r²SCAN DFPT permittivity and Born charges with their ground state (28 atoms, 36 k-points): 81 s on 16 vCPUs (AMD EPYC).", "The learned potential PET-OMAD, relaxation, and quasi-harmonic phonons in supercells (28-atom unit cell): 13 min on 4 vCPUs (AMD EPYC).", "Our DFT code, r²SCAN single point with band energies, 7 runs (28 atoms, 36 k-points): from 6 s to 25 s (both of those: bands at 72 k-points) on 16 vCPUs, summing to 94 s.", "The learned potential PET-MAD, relaxation, and quasi-harmonic phonons in supercells (28-atom unit cell): 17 min on 4 vCPUs (AMD EPYC)."]}}